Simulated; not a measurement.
{"formula": "CsMnBr3", "space_group": "P6_3/mmc", "property": "orbital make-up of the electronic states", "method": {"name": "r²SCAN+U+rVV10 (U = 1.7 eV on Mn), with Löwdin's projections of the states", "program": "our DFT code", "known_error": "In our tests on eleven compounds of Cr to Ni, VASP's U, which acts on other orbitals than our DFT code's, gave the d states 1 to 9 points more of the valence edge, in one made the lowest empty state another band's, and moved the d states' centre up by up to 0.4 eV and the anion's p down by up to 0.6 in the five where those were compared, while another choice of orbitals often changes a share by 10 to 60% of itself."}, "notes": ["Our DFT code projects the states on free atoms' orbitals, made orthogonal by Löwdin's method, and our own script averages over energy, so counts and shares are approximate.", "A shell's centre is the mean energy of the middle 80% of its filled states, over all its element's atoms, and its marks are the means around their 10% and 90% points. Its count includes its share of the bonds, so a formally empty shell has one too.", "Energies are from the valence-band top, and states are counted down to −12 eV, or −17 for Cs 5p and Br 4p. A shell may have gaps between its marks, so its centre is a mean and needn't be a level. Weight in a distant band can pull a mark far out, and the centre too.", "The U lowers the filled states of the shell that it acts on and raises the empty ones, so these figures depend on its size.", "The shares of the highest filled and the lowest empty state are means over any states that are degenerate with them. Those within 0.3 eV can differ, since a flatter band nearby can outweigh that state.", "The rest of the states lies in shells that aren't named, such as most elements' outer s, or in no orbital, as between the atoms. Most metals' empty p shells aren't projected on, so their neighbours' counts and shares take in part of that weight.", "The empty d shell of Cs isn't projected on, so the other atoms' shares take in part of that weight.", "These states are calculated without spin–orbit coupling, which would split Br 4p and Cs 5p.", "The remaining notes are on the crystal's structure and ground state.", "In our tests on five chlorides and bromides, the gap in r²SCAN with a U was up to 1.5 eV too narrow.", "r²SCAN+U+rVV10 can choose the wrong magnetic order, or give one to a crystal that really has none."], "structure": {"cell": {"a": 7.565, "c": 6.441}, "sites": [["Cs", "2c", "1/3", "2/3", 0.25], ["Mn", "2a", 0, 0, 0], ["Br", "6h", 0.8359, 0.6718, 0.25]], "relaxed_in": "r²SCAN+U+rVV10 (U = 1.7 eV on Mn)", "starting_structure": "a measured one from the Crystallography Open Database"}, "values": {"filled_shells": {"Cs 5p": {"electrons_per_atom": 6.0, "centre_eV": -7.05, "lower_mark_eV": -7.1, "upper_mark_eV": -7.0}, "Mn 3d": {"electrons_per_atom": 5.2, "centre_eV": -3.15, "lower_mark_eV": -3.9, "upper_mark_eV": -0.9}, "Br 4p": {"electrons_per_atom": 5.6, "centre_eV": -1.84, "lower_mark_eV": -3.6, "upper_mark_eV": -0.6}}, "shares_within_0.3_eV_of_the_valence_band_top_percent": {"Br 4p": 76, "Mn 3d": 23, "the rest": 1}, "shares_within_0.3_eV_of_the_conduction_band_bottom_percent": {"Mn 3d": 88, "Br 4p": 4, "the rest": 8}, "shares_of_the_highest_filled_state_percent": {"Br 4p": 77, "Mn 3d": 22, "the rest": 1}, "shares_of_the_lowest_empty_state_percent": {"Mn 3d": 58, "Br 4p": 9, "the rest": 32}}, "ground_state": {"method": "r²SCAN+U+rVV10", "program": "our DFT code", "energy_above_hull_meV_per_atom": 0, "magnetic_order": "antiferromagnetic"}, "notes_on_the_results": {"notes": ["The highest energy at which Cs 5p holds most of the states is −6.95 eV, and the next band begins 2.40 eV above that."]}, "run_times": {"this_property": ["Our DFT code, r²SCAN+U+rVV10 single point with density of states (20 atoms, 48 k-points, 360-point k-mesh for the density of states, spin-polarised): 65 s on 16 vCPUs (AMD EPYC)."]}}